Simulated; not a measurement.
{"property": "binding energies and charge levels of a defect pair", "host": "β-Si₃N₄", "formula": "Si3N4", "space_group": "P6_3/m", "defect": "C on a site of N next to an interstitial H", "symbol": "C_N–H_i", "method": "The defects' values and the gaps are calculated by DFT, and not measured. The main ones are the hybrid HSE06's, with PBE0's and r²SCAN's beside them where those were obtained. The program is the DFT code, a plane-wave PAW code, at 420 eV, with one mean-value k-point in each supercell. In every functional the cell is held at r²SCAN's lattice, and the host's sites and the distances between them are r²SCAN's. At each charge r²SCAN relaxed many starts in the small cell (sites, bonds made or broken, spins and random moves), and the best of those in the main cell. HSE06 then relaxed the best few at the charges that might be stable, with further starts where a carrier might settle on one atom. PBE0, whose gap is wider, relaxed HSE06's lowest states again. Charged cells have Kumagai and Oba's correction (Phys. Rev. B 89, 195205), by our own code, with the static permittivity. Band edges are the perfect crystal's in the same functional, a hybrid's from a coarse mesh plus r²SCAN's change to a fine one, and they aren't shifted to the measured gap. As a check of the size, r²SCAN's lowest structures were relaxed again in the large cell. There is no spin–orbit coupling, dispersion term or vibrational energy. Each run's spin is collinear and fixed. Open shells with no net spin were tried only on dangling bonds in a covalent crystal, or where some moments had turned over by themselves. Holes on separate anions were mostly tried only with parallel spins, so their net spin is undecided.", "known_error": "Against 60 measured levels of pairs, most of them in Si and none a deep one in an oxide, this method's HSE06 missed by 0.09 eV on average and by at most 0.42, so close levels or spins may be in the wrong order, and 14 of the 60 came out metastable or at or beyond a band's edge. Against 18 measured binding energies HSE06 missed by 0.21 eV on average and by at most 0.74, nearly always binding too strongly. Other functionals' values weren't checked against measurements. Levels in wide-gap oxides and nitrides are probably less sure, since they move with the share of exact exchange. The large cell moved about 95% of r²SCAN's levels and bindings by 0.09 eV or less, though it tends to move a layered host's further. Searching 61 defects again, with three times the random moves, found a lower state in HSE06 for 5 of them, by 0.2 to 0.5 eV, and at 7 of 183 stable charges.", "definitions": "The two parts are nearest neighbours of their kinds of site, and an interstitial lies beside its partner or on an atom beside it. A binding energy is the separate parts' energy less the pair's, so it's positive where they attract. At a fixed charge the parts share it in the cheapest way that their counted states allow, which may leave a hole (h⁺) or an electron (e⁻) to the crystal. At a given Fermi level each has its own stable charge, and electrons come and go at that level. A neutral defect is the lowest of its neutral state and its charged ones with their carriers given to the crystal, at the band's edge or self-trapped. Each charge has the lowest sites, shape and spin that were found for it, so a level may join states on unlike sites. Levels are thermodynamic. Stable charges, structures and unlabelled values are HSE06's. A level at or just beyond an edge is of a localised state, and may lie inside the real gap, above all where HSE06's is too narrow. Another functional's values are for the same charges, from its own valence band, and may lie outside its own gap. They're left out where no such state was obtained in it, or its lowest isn't counted. A state isn't counted if a carrier has over 30% of its weight spread on the far half of the atoms, so shallow, hydrogen-like levels are missing, and such a donor or acceptor shows as charged across the gap. Nor is one in which the host breaks down at an extreme charge, by joining its anions with more holes than the parts bring or by further atoms leaving their sites, though most that have a milder charge's shape do count, as do most pairs with v_O at +2. Such states weren't searched in full. A state's energy is its cell's less the perfect cell's, with its electrons exchanged at the valence band's top and no reservoir for its atoms. Its nearest atoms are in Å from its middle. An atom's moment is the spin in its share of the cell, which can be a neighbour's dangling bond's. A small v is a vacancy.", "notes_with_values_in_HSE06_unless_they_name_another_method": [], "band_gap_eV": {"HSE06": 5.78, "PBE0": 6.54, "r2SCAN": 4.99}, "binding_energies": {"at_fixed_charge": [{"reaction": "C_N(+1) + H_i(+1) → C_N–H_i(+2)", "binding_eV": {"HSE06": -0.85, "PBE0": -0.84, "r2SCAN": -0.84, "r2SCAN_in_the_large_cell": -0.82}}, {"reaction": "C_N(-1) + H_i(+1) → C_N–H_i(0)", "binding_eV": {"HSE06": 2.19, "PBE0": 2.2, "r2SCAN": 2.21, "r2SCAN_in_the_large_cell": 2.22}}, {"reaction": "C_N(-1) + H_i(-1) → C_N–H_i(-2)", "binding_eV": {"HSE06": -0.34, "PBE0": -0.35, "r2SCAN": -0.34, "r2SCAN_in_the_large_cell": -0.37}}], "by_fermi_level_in_HSE06": [{"fermi_level": "the valence band's top", "reaction": "C_N(+1) + H_i(+1) → C_N–H_i(+2)", "binding_eV": {"HSE06": -0.85}}, {"fermi_level": "mid-gap", "reaction": "C_N(-1) + H_i(+1) → C_N–H_i(0)", "binding_eV": {"HSE06": 2.19}}, {"fermi_level": "the conduction band's bottom", "reaction": "C_N(-1) + H_i(-1) → C_N–H_i(-2)", "binding_eV": {"HSE06": -0.34}}], "between_neutral_defects_in_HSE06": {"binding_eV": {"HSE06": 4.1}, "with_their_carriers_in_the_crystal": []}}, "stable_charges_in_HSE06": [2, 0, -2], "charge_transition_levels": [{"transition": "(+2/0)", "above_valence_band_eV": {"HSE06": 0.07, "PBE0": 0.45, "r2SCAN": -0.62, "r2SCAN_in_the_large_cell": -0.6}, "below_conduction_band_in_HSE06_eV": 5.7}, {"transition": "(0/-2)", "above_valence_band_eV": {"HSE06": 4.6, "PBE0": 4.99, "r2SCAN": 3.95, "r2SCAN_in_the_large_cell": 3.98}, "below_conduction_band_in_HSE06_eV": 1.18}], "levels_of_metastable_charges_between": [{"transition": "(+2/+1)", "above_valence_band_eV": {"HSE06": 0.34}, "below_conduction_band_in_HSE06_eV": 5.43}, {"transition": "(-1/-2)", "above_valence_band_eV": {"HSE06": 3.38, "r2SCAN": 2.8}, "below_conduction_band_in_HSE06_eV": 2.4}], "parts_alone": {"C_N": {"stable_charges_in_HSE06": [1, 0, -1], "charge_transition_levels": [{"transition": "(+1/0)", "above_valence_band_eV": {"HSE06": 1.13, "PBE0": 1.5, "r2SCAN": 0.3, "r2SCAN_in_the_large_cell": 0.31}, "below_conduction_band_in_HSE06_eV": 4.65}, {"transition": "(0/-1)", "above_valence_band_eV": {"HSE06": 2.06, "PBE0": 2.44, "r2SCAN": 1.51, "r2SCAN_in_the_large_cell": 1.52}, "below_conduction_band_in_HSE06_eV": 3.72}]}, "H_i": {"stable_charges_in_HSE06": [1, -1], "charge_transition_levels": [{"transition": "(+1/-1)", "above_valence_band_eV": {"HSE06": 3.33, "PBE0": 3.71, "r2SCAN": 2.68, "r2SCAN_in_the_large_cell": 2.68}, "below_conduction_band_in_HSE06_eV": 2.45}], "levels_of_metastable_charges_between": [{"transition": "(+1/0)", "above_valence_band_eV": {"HSE06": 3.96, "r2SCAN": 3.14}, "below_conduction_band_in_HSE06_eV": 1.82}, {"transition": "(0/-1)", "above_valence_band_eV": {"HSE06": 2.7, "r2SCAN": 2.21}, "below_conduction_band_in_HSE06_eV": 3.08}]}}, "states": [{"method": "HSE06", "charge": 2, "stable_for_fermi_levels_eV": [0.0, 0.07], "net_spin_μB": 0, "structure": "One C lies 0.62 Å from a 3-fold site of N, with 1 N at 1.68 Å and 3 Si at 1.92 Å. One H lies between the sites, with 1 N at 1.02 Å. Those two atoms are 2.30 Å apart.", "energy_eV": {"HSE06": 118.924}, "of_which_Kumagai_Oba_correction_eV": 0.869, "nearest_atoms": ["C 0.00 0.00 -1.15", "H 0.00 0.00 1.15", "N 0.00 0.00 2.17", "N 0.00 0.00 -2.83", "Si -1.68 -0.75 -0.61", "Si 1.49 -1.09 -0.61", "Si 0.20 1.83 -0.61", "Si 0.21 1.84 2.37", "Si 1.49 -1.10 2.37", "Si -1.69 -0.74 2.37"], "next_state_found": {"method": "HSE06", "higher_by_eV": {"HSE06": 0.06}, "net_spin_μB": 0, "structure": "One C lies 0.63 Å from a 3-fold site of N, with 1 N at 1.67 Å and 3 Si at 1.89 to 1.92 Å. One H lies between the sites, with 1 N at 1.03 Å. Those two atoms are 2.49 Å apart."}}, {"method": "HSE06", "charge": 1, "stable_for_fermi_levels_eV": null, "net_spin_μB": 1, "structure": "One C lies on a 3-fold site of N, with 1 H at 1.11 Å and 3 Si at 1.82 Å. One H lies between the sites, with 1 C at 1.11 Å, 3 Si at 2.15 to 2.27 Å and 2 N at 2.54 to 2.55 Å. Those two atoms are 1.11 Å apart. Its largest moments, in μB, are 0.52 on N.", "energy_eV": {"HSE06": 119.266}, "of_which_Kumagai_Oba_correction_eV": 0.2}, {"method": "HSE06", "charge": 0, "stable_for_fermi_levels_eV": [0.07, 4.6], "net_spin_μB": 0, "structure": "One C lies on a 3-fold site of N, with 1 H at 1.10 Å and 3 Si at 1.82 Å. One H lies between the sites, with 1 C at 1.10 Å, 3 Si at 2.15 to 2.27 Å and 2 N at 2.54 Å. Those two atoms are 1.10 Å apart.", "energy_eV": {"HSE06": 119.065}, "of_which_Kumagai_Oba_correction_eV": 0, "nearest_atoms": ["C -0.29 -0.47 0.00", "H 0.29 0.47 0.00", "Si 1.25 -1.44 0.00", "Si -1.28 -0.19 -1.50", "Si -1.28 -0.19 1.50"], "next_state_found": {"method": "HSE06", "higher_by_eV": {"HSE06": 1.52}, "net_spin_μB": 0, "structure": "One C lies on a 3-fold site of N, with 3 Si at 1.73 to 1.75 Å. One H lies between the sites, with 1 N at 1.06 Å. Those two atoms are 2.45 Å apart."}}, {"method": "HSE06", "charge": -1, "stable_for_fermi_levels_eV": null, "net_spin_μB": 1, "structure": "One C lies on a 3-fold site of N, with 1 H at 1.11 Å and 3 Si at 1.82 Å. One H lies between the sites, with 1 C at 1.11 Å, 3 Si at 2.15 to 2.27 Å and 2 N at 2.54 Å. Those two atoms are 1.11 Å apart. Its largest moments, in μB, are 0.22 on Si and 0.22 on Si.", "energy_eV": {"HSE06": 124.884}, "of_which_Kumagai_Oba_correction_eV": 0.164}, {"method": "HSE06", "charge": -2, "stable_for_fermi_levels_eV": [4.6, 5.78], "net_spin_μB": 0, "structure": "One H lies between the sites, with 2 Si at 1.59 Å. One C lies on a 3-fold site of N, with 3 Si at 1.73 to 1.75 Å. Those two atoms are 2.28 Å apart.", "energy_eV": {"HSE06": 128.261}, "of_which_Kumagai_Oba_correction_eV": 0.803, "nearest_atoms": ["H 0.88 0.73 0.00", "C -0.88 -0.73 0.00", "Si 1.69 1.20 -1.28", "Si 1.69 1.20 1.28", "Si -2.45 0.01 0.00", "Si -0.03 -1.18 -1.46", "Si -0.03 -1.18 1.46", "N 0.17 2.05 1.48", "N 0.17 2.06 -1.49", "N 2.73 1.76 0.00", "N 1.59 -0.53 -1.57", "N 1.59 -0.53 1.57", "Si -0.67 2.38 0.00"], "next_state_found": {"method": "HSE06", "higher_by_eV": {"HSE06": 0.2}, "net_spin_μB": 0, "structure": "One C lies on a 3-fold site of N, with 3 Si at 1.74 to 1.76 Å. One H lies between the sites, with 1 Si at 1.53 Å. Those two atoms are 2.47 Å apart."}}, {"method": "HSE06", "charge": -3, "stable_for_fermi_levels_eV": null, "net_spin_μB": 1, "structure": "One C lies 0.35 Å from a 3-fold site of N, with 4 Si at 1.79 to 1.89 Å. One H lies between the sites, with 1 Si at 1.56 Å. Those two atoms are 2.37 Å apart. Of the host's other atoms, these have drawn apart: N–Si from 1.73 to 2.70 Å. Its largest moments, in μB, are 0.13 on Si.", "energy_eV": {"HSE06": 135.047}, "of_which_Kumagai_Oba_correction_eV": 1.817}, {"method": "HSE06", "charge": -4, "stable_for_fermi_levels_eV": null, "net_spin_μB": 0, "structure": "One H lies between the sites, with 1 Si at 1.55 Å. One C lies on a 3-fold site of N, with 4 Si at 1.79 to 1.96 Å. Those two atoms are 2.46 Å apart. Of the host's other atoms, these have drawn together: Si–Si from 2.91 to 2.42 Å, Si–Si from 3.05 to 2.40 Å and Si–Si from 3.05 to 2.40 Å. Of the host's other atoms, these have drawn apart: N–Si from 1.73 to 2.77 Å.", "energy_eV": {"HSE06": 140.861}, "of_which_Kumagai_Oba_correction_eV": 3.108}], "search": {"charges_tried": [-4, -3, -2, -1, 0, 1, 2, 3, 4], "r2SCAN_relaxations_in_the_small_cell": 580, "r2SCAN_relaxations_in_the_main_cell": 60, "HSE06_relaxations": 24}, "host_crystal": {"lattice": "relaxed in r²SCAN", "primitive_cell_Å": ["0.0000 0.0000 -2.9056", "3.8027 -6.5865 0.0000", "-7.6055 0.0000 0.0000"], "atoms_Å": ["Si -4.0126 -3.9121 -2.1792", "Si 0.2099 -2.6744 -0.7264", "Si 1.3817 -5.4311 -0.7264", "Si -5.1844 -1.1554 -2.1792", "Si -2.2112 -1.5190 -2.1792", "Si -1.5916 -5.0676 -0.7264", "N -3.8027 -2.1955 -2.1792", "N 0.0000 -4.3910 -0.7264", "N -2.4278 -4.6168 -2.1792", "N -1.3750 -1.9697 -0.7264", "N -4.8211 -4.4109 -0.7264", "N 1.0184 -2.1756 -2.1792", "N 1.4094 -6.3806 -2.1792", "N -5.2121 -0.2059 -0.7264"], "static_permittivity_in_r2SCAN_xx_yy_zz": [7.7, 7.7, 7.7], "supercells": {"small": {"atoms": 84, "nearest_image_Å": 9.6}, "main": {"atoms": 168, "nearest_image_Å": 13.2, "matrix": [[0, 2, 1], [0, 1, -1], [-4, -1, 0]], "k_point": [0.105, -0.188, -0.292]}, "large": {"atoms": 336, "nearest_image_Å": 16.3}}}, "run_times": ["search of many r²SCAN relaxations, four at a time, in the small cell, 13 runs (84 to 85 atoms): 550 to 1,295 s each on 16 vCPUs (AMD EPYC).", "r²SCAN relaxation, in the main cell, 61 runs: 39 to 217 s each on 8 vCPUs (AMD EPYC, Intel Xeon).", "HSE06 band edges, in the primitive cell (14 atoms): 13 s on 32 vCPUs (AMD EPYC).", "r²SCAN band edges, in the primitive cell, 2 runs (14 atoms): 4 to 16 s each on 32 vCPUs (AMD EPYC).", "HSE06 relaxation, in the main cell, 25 runs: 5 to 18 s each on one H100.", "r²SCAN relaxation, in the large cell: 35 s on 32 vCPUs (AMD EPYC).", "r²SCAN relaxation, in the large cell, 3 runs: 5 to 6 s each on one H100.", "PBE0 relaxation, in the main cell, 4 runs: 5 s each on one H100.", "PBE0 band edges, in the primitive cell (14 atoms): 11 s on 32 vCPUs (AMD EPYC)."]}